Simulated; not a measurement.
{"formula": "CaSc3Se4", "space_group": "P4/mmm", "property": "relaxed structure and formation energy", "method": {"name": "r²SCAN", "program": "dft", "known_error": "On compounds other than oxides and halides in our tests, it missed measured formation enthalpies by 0.06 eV per atom and volumes by 1.6% on average. Its competing phases and elements may have used any of our builds. Put on one zero, their energies agreed within 0.13 meV per atom in nine of ten, but about one magnetic run in fifty ended in another state."}, "notes": ["A learned potential took the relaxation's first steps, and DFT finished it. No distortion of lower symmetry was looked for, except any that an order of spins or orbitals brings, so the crystal may be unstable against one.", "The hull is built from a list of measured and predicted phases of these elements, in the same method. Most of those were relaxed by a learned potential and then loosely by DFT, which in a few left the potential's cell as it was.", "In our tests the cohesive energies of 22 transition metals missed by 0.4 eV per atom on average, and a compound carries its elements' errors in proportion.", "The states at the Fermi level are averaged over about 0.1 eV.", "A label such as Sc1 counts that element's sites, in the structure's order.", "The formation energy is relative to fcc Ca, hcp Sc (ferromagnetic in r²SCAN, unlike the real metal; the moments lower that metal by about 40 meV per Sc atom) and trigonal Se.", "Our list of phases has no other structure of this formula, so none was compared."], "values": {"formation_energy_eV_per_atom": -1.888, "energy_above_hull_meV_per_atom": 69, "cohesive_energy_eV_per_atom": 4.92, "band_gap_eV": 0.0, "states_at_fermi_level_per_eV_per_atom": 0.52, "unenhanced_sommerfeld_coefficient_mJ_per_K2_per_mol_of_atoms": 1.23, "density_g_per_cm3": 4.71, "volume_Å3_per_atom": 21.64, "magnetic_order": "none", "dimensions_of_bonding": 3, "is_polar": false, "nearest_neighbours_Å": {"Sc–Se": 2.66, "Ca–Se": 2.79}, "neighbours": {"Ca": "6 Se (4 at 2.79 and 2 at 2.86 Å) [CaSe₆ octahedron]", "Sc1": "6 Se (2 at 2.72 and 4 at 2.79 Å) [ScSe₆ octahedron]", "Sc2": "6 Se (1 at 2.66, 4 at 2.79 and 1 at 2.91 Å) [ScSe₆ octahedron]", "Se1": "4 Ca at 2.79 Å and 2 Sc at 2.91 Å", "Se2": "6 Sc (2 at 2.66 and 4 at 2.79 Å)", "Se3": "5 Sc (1 at 2.72 and 4 at 2.79 Å) and 1 Ca at 2.86 Å"}, "shortest_distances_of_other_pairs_Å": {"Sc–Sc": 3.86, "Ca–Ca": 3.94}, "lowest_mixture_of_other_formulas": [{"formula": "ScSe", "space_group": "P6_3/mmc", "share_of_atoms": 0.75, "formation_energy_eV_per_atom": -1.836, "structure_is_by_analogy": true}, {"formula": "CaSe", "space_group": "Fm-3m", "share_of_atoms": 0.25, "formation_energy_eV_per_atom": -2.324, "structure_is_from": "the Materials Project"}], "energy_above_that_mixture_meV_per_atom": 69}, "structure": {"cell": {"a": 3.94, "c": 11.151}, "sites": [["Ca", "1a", 0, 0, 0], ["Sc", "1b", 0, 0, 0.5], ["Sc", "2h", 0.5, 0.5, 0.261], ["Se", "1c", 0.5, 0.5, 0], ["Se", "1d", 0.5, 0.5, 0.5], ["Se", "2g", 0, 0, 0.2565]], "relaxed_in": "r²SCAN", "before_relaxation": {"source": "a calculated one from the Open Quantum Materials Database", "space_group": "P4/mmm", "cell": {"a": 3.93, "c": 11.137}, "sites": [["Ca", "1a", 0, 0, 0], ["Sc", "1b", 0, 0, 0.5], ["Sc", "2h", 0.5, 0.5, 0.2578], ["Se", "1c", 0.5, 0.5, 0], ["Se", "1d", 0.5, 0.5, 0.5], ["Se", "2g", 0, 0, 0.2564]]}}, "notes_on_the_results": {"notes": ["Through its 6 Se, Ca shares edges with 4 Ca and 8 Sc, and corners with 4 Ca (Ca–Se–Ca 180°) and 2 Sc. Through its 6 Se, Sc1 shares edges with 12 Sc, and corners with 2 Ca and 4 Sc (Sc–Se–Sc 180°). Through its 6 Se, Sc2 shares edges with 4 Ca and 8 Sc, and corners with 6 Sc (Sc–Se–Sc 178 to 180°).", "The ScSe in the mixture lies 33 meV per atom below a measured form, which is in space group Fm-3m (COD 1537916).", "No lower state came from starting with parallel or opposed spins. The first, coarse run had moments, which died in the relaxation."]}, "run_times": {"relaxation_and_ground_state": ["The learned potential PET-MAD, first guess at the structure, which DFT may not use (8 atoms): 13 s on 4 vCPUs (AMD EPYC).", "r²SCAN single point, 12 runs: from 7 s (8 atoms, 196 k-points, light settings) to 25 s (16 atoms, 100 k-points, spin-polarised, light settings) on 4 vCPUs (Intel Xeon), summing to 2.6 min.", "r²SCAN single point, 2 runs (16 atoms, spin-polarised, light settings): 9 s (100 k-points) and 13 s (128 k-points) on 16 vCPUs (AMD EPYC).", "r²SCAN relaxation, 3 runs (8 atoms, 5 steps): from 9 s (486 k-points) to 14 s (256 k-points, spin-polarised) on 16 vCPUs (AMD EPYC), summing to 34 s.", "r²SCAN single point with band energies (8 atoms, 256 k-points, bands at 126 k-points): 13 s on 4 vCPUs (Intel Xeon).", "Together these used 27 vCPU-minutes."]}}